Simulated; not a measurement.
{"formula": "CsBi2", "space_group": "Fd-3m", "property": "sound speeds, the Debye temperature, and rough estimates of the thermal conductivity", "method": {"name": "Christoffel's equation for sound, starting from the crystal as relaxed in r²SCAN", "program": "dft", "run_in": "r²SCAN", "by_quantity": ["Debye temperature, longitudinal speed of sound, transverse speed of sound: r²SCAN, from the elastic constants"], "in_general": "The elastic constants, from strained cells in the ground state's own method, give the speeds and the Debye temperature. Cahill's model gives the conductivity of a glass, and Slack's formula a rough one for the crystal, with no scattering calculated and the anharmonicity guessed from Poisson's ratio. In our test on 51 measured crystals, with r²SCAN's elastic constants, Slack's was typically off by a factor of 2.6, either way. The ground state's own program gives the stresses. Our own scripts fit the elastic constants to them, and apply the published formulas."}, "values": {"longitudinal_sound_speed_of_a_polycrystal_in_km/s": 2.38, "shear_sound_speed_of_a_polycrystal_in_km/s": 1.19, "Debye_mean_of_the_sound_speeds_in_km/s": 1.33, "highest_sound_speed_in_any_direction_in_km/s": 2.47, "lowest_sound_speed_in_any_direction_in_km/s": 1.1, "acoustic_impedance_of_a_polycrystal_in_MRayl": 18.6, "Debye_temperature_from_the_elastic_constants_in_K": 116, "least_lattice_thermal_conductivity_at_300_K_by_Cahill's_model_in_W/(m_K)": 0.23, "lattice_thermal_conductivity_at_300_K_by_Slack's_formula_in_W/(m_K)": null}, "structure": {"origin_choice": 2, "cell": {"a": 9.785}, "sites": [["Cs", "8a", 0.125, 0.125, 0.125], ["Bi", "16d", 0.5, 0.5, 0.5]], "relaxed_in": "r²SCAN", "starting_structure": "a calculated one from the Materials Project"}, "notes_on_the_results": {"notes": ["Sound, from the elastic constants by the DFT code's r²SCAN: in a polycrystal 2.38 km/s lengthwise and 1.19 in shear, from a bulk modulus of 29.5 GPa, a shear modulus of 11.0 GPa and a density of 7.81 g/cm³. Its acoustic impedance is 18.6 MRayl.", "The three waves' speeds in km/s are 2.47, 1.10 and 1.10 along a. Over all directions they range from 1.10 to 2.47.", "Debye temperature: 116 K, from a mean speed of 1.33 km/s, which is over the single crystal's directions and weights the slowest waves most.", "Cahill's model gives 0.23 W/(m K) at 300 K for the conductivity that its lattice would have as a glass, which is roughly the least that it could have.", "In r²SCAN it is a metal, whose electrons carry and scatter heat, so Slack's estimate is left out."]}, "run_times": {"this_calculation": ["r²SCAN relaxation in a fixed cell for the elastic constants, 2 runs (6 atoms, 10×10×10 k-mesh, 3 steps): 23 to 35 s each on 16 vCPUs (AMD EPYC)."]}}